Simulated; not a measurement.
{"material": "amorphous Zr₆₅Ti₃₅ oxide", "nominal_atomic_percent": {"O": 66.67, "Ti": 11.67, "Zr": 21.67}, "how_its_cells_were_made": "The learned potential PET-MAD-S 1.6 cooled 6 melts of about 102 atoms (starting temperature 3500 to 4100 K) at 78 to 90 K/ps, with its pressure corrected to DFT's, to 45% of their starting temperature, and then to 300 K in a few ps. VASP, in r²SCAN+rVV10 without spin, then relaxed each glass's atoms and volume at 0 K. Springs kept the hot anions from pairing. So fast a quench leaves more disorder than a real glass has, and the composition may really crystallise or unmix.", "cell": "Number 3 of 6. One cell's values scatter about the glass's.", "atoms_in_the_cell": {"O": 68, "Ti": 12, "Zr": 22}, "structure": {"method": "A learned potential's quench, last relaxed in r²SCAN+rVV10 by our DFT code.", "cubic_cell_side_angstrom": 10.647, "positions_angstrom": {"O": [[6.05, 1.7, 0.15], [10.26, 8.41, 1.43], [2.25, 3.25, 9.01], [3.49, 5.58, 9.91], [10.13, 6.81, 7.04], [8.81, 4.98, 8.29], [9.1, 6.97, 10.0], [1.59, 5.81, 8.14], [2.69, 5.39, 4.55], [7.96, 6.07, 5.47], [5.11, 9.04, 1.03], [5.75, 4.11, 0.91], [4.92, 2.78, 8.47], [10.29, 2.07, 2.63], [7.2, 4.79, 3.07], [7.56, 7.35, 2.31], [3.77, 6.14, 6.85], [0.99, 6.6, 0.24], [4.84, 6.52, 1.69], [10.58, 4.47, 1.75], [0.7, 2.3, 0.04], [6.6, 7.07, 10.61], [9.25, 1.01, 9.13], [10.59, 10.43, 2.79], [2.17, 7.87, 4.57], [3.53, 0.8, 0.97], [4.66, 0.9, 3.29], [4.87, 3.57, 3.58], [0.54, 0.14, 7.61], [9.86, 8.58, 4.94], [2.37, 5.28, 2.1], [0.15, 1.31, 5.47], [7.48, 2.85, 8.92], [7.12, 2.1, 2.87], [1.12, 10.43, 0.11], [4.79, 9.68, 6.31], [5.08, 3.86, 6.25], [0.49, 8.33, 9.17], [2.31, 8.3, 1.99], [8.75, 9.43, 7.32], [5.98, 5.12, 8.96], [9.54, 3.99, 4.19], [7.41, 7.38, 7.8], [2.87, 8.62, 10.1], [3.29, 3.14, 0.68], [6.88, 9.76, 9.63], [4.42, 8.75, 3.82], [2.75, 0.81, 8.76], [5.67, 1.55, 5.53], [2.87, 0.83, 5.94], [5.29, 6.38, 4.32], [8.16, 0.69, 5.17], [2.35, 8.67, 6.82], [0.09, 6.57, 3.17], [8.21, 5.02, 0.81], [6.84, 9.84, 2.98], [0.6, 5.03, 5.64], [8.32, 10.57, 0.76], [7.07, 8.63, 5.64], [10.25, 2.8, 7.48], [8.78, 2.4, 0.53], [0.04, 4.75, 9.85], [5.01, 8.2, 8.59], [7.6, 3.44, 6.17], [2.02, 2.66, 3.78], [6.99, 0.75, 7.72], [2.17, 10.32, 3.77], [2.67, 3.42, 6.47]], "Ti": [[3.26, 9.62, 5.44], [8.83, 7.93, 6.25], [6.0, 3.44, 9.8], [1.17, 8.48, 0.37], [6.78, 0.79, 4.06], [6.31, 2.44, 7.03], [0.81, 1.17, 3.86], [6.54, 5.71, 1.56], [7.59, 6.23, 9.1], [7.52, 0.86, 9.82], [0.03, 6.45, 8.86], [2.41, 1.69, 10.38]], "Zr": [[6.32, 4.77, 4.89], [8.71, 3.44, 2.35], [4.47, 7.38, 10.26], [0.54, 8.57, 3.43], [9.8, 6.33, 1.28], [3.7, 4.58, 8.0], [9.53, 3.21, 9.39], [3.41, 6.66, 3.2], [6.37, 9.25, 7.6], [3.69, 9.95, 2.26], [3.82, 2.54, 4.99], [4.9, 2.38, 1.81], [1.96, 6.52, 6.2], [0.93, 4.58, 3.62], [1.89, 4.63, 0.21], [7.11, 8.96, 0.95], [1.6, 1.96, 7.34], [1.92, 9.6, 8.49], [6.39, 8.07, 3.95], [10.14, 0.76, 1.0], [9.3, 0.67, 6.93], [9.36, 4.71, 6.18]]}}, "density": {"method": "The volume that VASP's r²SCAN+rVV10 gave after the learned potential's quench.", "known_error": "It was 4% from the measured density (root mean square) in 45 oxide glasses and dense films.", "g_per_cm3": 5.05}, "thermal_conductivity": {"method": "Calculated by the harmonic theory of Allen and Feldman, in r²SCAN+rVV10 without spin, by our plane-wave PAW DFT code. That relaxed the cell's atoms again at its volume, to 0.003 eV/Å, and found its force constants by perturbation theory, at 500 eV and Γ. They were interpolated to 4×4×4 wavevectors, with the long-ranged forces of the Born charges. A mode's diffusivity sums its couplings to the others by the heat flux, and we gave that sum's delta function a Gaussian's standard deviation of 1.2 meV, which is four spacings of the lower half of the modes. The modes have Bose–Einstein statistics, and the structure is frozen at every temperature. Anharmonicity, the long free paths of sound waves, any electrons' heat and a film's interfaces are left out.", "known_error": "It usually reads low, and it failed its check on films. For about 55 bulk oxide glasses at room temperature, it gave a median 0.8 of the measured value, and 0.65 to 1.1 for eight in ten. About a quarter of those were measured as diffusivities, which we multiplied by our own heat capacities. For 19 oxide and nitride films the median was 0.8 too, but that range was 0.5 to 1.6, and it predicted the changes between one laboratory's films no better than assuming none. In–Zn and In–Ga–Zn oxides read 0.45 to 0.75, and no oxide of Hf or Zr could be checked. Other temperatures are nearly unchecked, and the cold values can be much lower still, as Si₃N₄'s was at 100 K.", "at_300_k_w_per_m_k": 1.1, "along_x_y_and_z_at_300_k_w_per_m_k": [1.04, 1.13, 1.12], "by_temperature_w_per_m_k": {"100 K": 0.496, "150 K": 0.725, "200 K": 0.892, "250 K": 1.01, "300 K": 1.1, "400 K": 1.2, "500 K": 1.26, "600 K": 1.3}}, "dielectric_response": {"method": "Perturbation theory in r²SCAN+rVV10 by our DFT code, on a shifted 2×2×2 mesh, with the ions' part from the harmonic modes at Γ. One soft mode can dominate that part in a cell.", "known_error": "These weren't themselves checked against measurements. In 356 oxide cells both constants were a median 2% above those of a method in VASP, whose static constant erred by about 25% against measured oxides. That one was 1.6 to 1.8 times too high for five of nine films with much La or Zr, and only 0.4 to 0.6 of the four highest measured constants, those of Nb₂O₅, SrTa₂O₆, LaLuO₃ and a bismuth borate.", "electronic_dielectric_constant": 5.11, "static_dielectric_constant": 26.8, "mean_born_charges_e": {"O": -2.62, "Ti": 4.96, "Zr": 5.39}}, "run_times": ["r²SCAN+rVV10 relaxation, perturbation theory with a field and Allen–Feldman sums in our DFT code (102 atoms): 577 s on 16 vCPUs (AMD EPYC)."]}